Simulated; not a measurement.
{"formula": "CuPdCl6", "space_group": "C2/m", "property": "effective masses", "method": {"name": "r²SCAN+rVV10 without spin–orbit coupling or phonons, as the bare bands' conductivity masses, averaged over each edge's carriers at 300 K", "program": "The DFT code and BoltzTraP2 26.3.1"}, "notes": ["A carrier's mass is the harmonic mean over directions.", "The distance to the next band is the least at one k-point, among the states within 0.1 eV of the edge.", "The masses are averaged over magnetic domains.", "The moments are held in their order, which a real crystal may have lost at 300 K. Another order, even of nearly the same energy, can halve or double a heavy mass.", "Values are capped at 50 mₑ. A heavier mass is only rough, and the interpolation's noise can make it far too light.", "The remaining notes are on the crystal's structure and ground state.", "r²SCAN binds monovalent Cu in halides too weakly against divalent Cu and the metal, by 0.3 to 0.5 eV for each Cu atom in our tests against measurement. So it makes the real CuCl, CuBr and CuI unstable, and halides with less Cu too stable.", "Without a U, the gap in r²SCAN+rVV10 of a compound with moments on an open d shell can be several times too narrow.", "r²SCAN+rVV10 can choose the wrong magnetic order, or give one to a crystal that really has none."], "caution": "Some of these results are doubtful; see the notes after them.", "values": {"electron_mass_mₑ": 4.8, "electron_masses_by_direction_mₑ": {"at 2° from [101]": 2.2, "along b": 7.8, "at 2° from [10−1]": 29}, "electron_mass_within_layers_mₑ": 4.0, "electron_density_of_states_mass_mₑ": 12, "effective_density_of_conduction_states_at_300_K_per_cm3": 1.1e+21, "distance_to_the_next_conduction_band_of_its_spin_eV": 0.0, "hole_mass_mₑ": 1.7, "hole_masses_by_direction_mₑ": {"along [101]": 0.74, "along [10−1]": 2.4, "along b": "over 50"}, "hole_mass_within_layers_mₑ": 1.1, "hole_density_of_states_mass_mₑ": 4.6, "effective_density_of_valence_states_at_300_K_per_cm3": 2.5e+20, "distance_to_the_next_valence_band_of_its_spin_eV": 0.45}, "structure": {"cell": {"a": 6.062, "b": 10.073, "c": 6.059, "beta": 111.82}, "sites": [["Cu", "2a", 0, 0, 0], ["Pd", "2d", 0, 0.5, 0.5], ["Cl", "4i", 0.2676, 0, 0.7332], ["Cl", "8j", 0.2457, 0.156, 0.2461]], "relaxed_in": "r²SCAN+rVV10", "starting_structure": "a calculated one from the Alexandria database"}, "ground_state": {"method": "r²SCAN+rVV10", "program": "dft", "energy_above_hull_meV_per_atom": 17, "magnetic_order": "antiferromagnetic"}, "notes_on_the_results": {"notes": ["Holes: 0.74 mₑ along [101], 2.36 along [10−1] and 230 along b, with a harmonic mean of 1.69. Within the layers the mass runs from 0.74 mₑ along [101] to 2.36 along [10−1], with a harmonic mean of 1.13. Their density-of-states mass, with all bands and valleys, is 4.60 mₑ. At the edge's own wavevector, the next band of its spin lies 0.71 eV lower. Among the states within 0.1 eV of the edge, that vertical distance falls to about 0.45 eV.", "The gap of these bands, 0.29 eV, is well under HSE06's, 1.28, but HSE06 can overstate the gaps of such compounds, so either may be the nearer.", "The magnetic cell is twice as large as the crystal's primitive cell. That folds the bands, so the next band can be the same one, brought from another wavevector.", "The interpolation failed our checks on a uniform k-mesh of 168 points, so these masses are from one of 480, with any finer points near the band edges."], "on_the_method": {"known_error": "We have no test on magnets or on bands as narrow as its electrons', whose masses depend strongly on the functional, and whose real carriers often hop as small polarons."}}, "run_times": {"this_property": ["r²SCAN+rVV10 single point with band energies, 14 runs (16 atoms, 108 k-points, spin-polarised): from 11 s (bands at 1 k-point) to 83 s (bands at 320 k-points) on 16 vCPUs, summing to 12 min.", "BoltzTraP2, band interpolation and Boltzmann transport (16 atoms, 12 bands, 621 irreducible k-points): 8 s on 4 vCPUs (Intel Xeon).", "BoltzTraP2, band interpolation and Boltzmann transport (16 atoms, 12 bands, 1,779 irreducible k-points): 31 s on 32 vCPUs (Intel Xeon).", "Together these used 3.5 vCPU-hours."]}}